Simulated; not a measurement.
{"formula": "CaNbF6", "space_group": "P-1", "property": "refractive index and optical absorption", "method": {"name": "r²SCAN by independent particles, moved to HSE06's gap, without excitons, local fields, phonons or spin–orbit coupling", "program": "dft", "known_error": "We have no test on magnets, and in our tests on 54 other crystals with direct gaps over 1.2 eV, it missed the refractive index measured below the gap by 3% on average."}, "notes": ["The onsets share the error of HSE06's gap. In our one test on a magnet of a 4d or 5d metal HSE06's gap was about 2 eV wider than the measured one, and in 44 magnetic insulators of 3d metals it missed by 0.7 eV on average.", "Coordinates of k are in the reciprocal axes of the conventional cell.", "The remaining notes are on the crystal's structure and ground state.", "The crystal's structure is within 0.1 Å of space group C2/m.", "r²SCAN can choose the wrong magnetic order, or give one to a crystal that really has none."], "caution": "Some of these results are doubtful; see the notes after them.", "values": {"refractive_index_at_long_wavelengths": 1.42, "electronic_permittivity": 2.02, "refractive_index_at_589_nm": 1.47, "refractive_index_at_589_nm_by_polarisation": {"at 36° from c": 1.46, "at 56° from a": 1.48, "at 52° from b": 1.48}, "birefringence_at_long_wavelengths": 0.008, "birefringence_at_589_nm": 0.012, "abbe_number": null, "onset_of_direct_absorption_at_1_per_μm_eV": 2.35, "onset_above_band_gap_eV": 0.11, "onset_of_direct_absorption_at_10_per_μm_eV": 2.38, "direct_absorption_at_589_nm_per_μm": 0, "efficiency_of_an_ideal_solar_cell_0.5_μm_thick_by_direct_absorption_percent": 3.3}, "structure": {"cell": {"a": 5.858, "b": 5.866, "c": 5.868, "alpha": 62.59, "beta": 62.58, "gamma": 62.62}, "sites": [["Ca", "1a", 0, 0, 0], ["Nb", "1h", 0.5, 0.5, 0.5], ["F", "2i", 0.2578, 0.7441, 0.2747], ["F", "2i", 0.2614, 0.2718, 0.7525], ["F", "2i", 0.2731, 0.7369, 0.7321]], "relaxed_in": "r²SCAN", "starting_structure": "a guess, made by putting other elements into another crystal's structure, and relaxing or resizing it with learned potentials"}, "ground_state": {"method": "r²SCAN", "program": "dft", "energy_above_hull_meV_per_atom": 28, "magnetic_order": "ferromagnetic", "kind_of_order_is_decided_in_this_method": false}, "notes_on_the_results": {"notes": ["Every transition is moved up by 1.54 eV, which makes the least direct gap 2.35 eV, as in HSE06. The band gap in HSE06 is 2.24 eV, and without phonons nothing is absorbed between the two.", "The transition across r²SCAN's least direct gap, at the zone-boundary point k = (0.5, 0.5, 0), is forbidden or nearly so: its Kane energy 2|p|²/m is under 0.01 eV. No transition at that point up to 3.0 eV higher has a mean Kane energy of 1 eV. But absorption is strong just above that gap, so the transition across the least direct gap doesn't describe the edge.", "Up to 9 eV, the mean ε₂, smoothed by 0.1 eV, has peaks of 0.28 at 6.8 eV and 2.5 at 8.7 eV.", "The mean index doesn't rise from 656 nm to 486, where it is 1.45 and 1.32, so it has no Abbe number.", "Sunlight (AM1.5G) offers 9.9 mA/cm² above the band gap of 2.24 eV, of which a film 500 nm thick on a mirror, with no reflection at its front, absorbs 1.9 by direct transitions. With only the radiative loss of a perfect absorber with that gap, a film's efficiency would be 3.3%. That is as uncertain as the absorption near the edge.", "The shift exceeds the gap that it corrects, so the strength of the absorption near the edge is uncertain. Where that absorption is strong, the index is uncertain too, even at long wavelengths. In a magnet one shift for all transitions is crude, and those within an ion's own shell, which colour many such crystals, are missing.", "The remaining notes are on the crystal's structure and ground state.", "The crystal's relaxation began in space group R-3 with 8 atoms in the primitive cell, and didn't keep that symmetry.", "The magnetic order is undecided, since the lowest states are too close to rank with confidence.", "The gap depends on the order: in r²SCAN and on the same k-points, another state, with opposed spins and no net moment, has a gap that is 0.05 eV wider.", "Without a U, the gap in r²SCAN of a compound with moments on an open d shell can be several times too narrow."]}, "run_times": {"this_property": ["HSE06 single point with band energies (8 atoms, 60 k-points, bands at 9 k-points, spin-polarised): 25 s on 16 vCPUs (AMD EPYC).", "r²SCAN single point with independent-particle optics (8 atoms, 252 k-points, 74 bands, k·p interpolation between the k-points, spin-polarised): 37 s on 16 vCPUs (AMD EPYC).", "r²SCAN single point with independent-particle optics (8 atoms, 252 k-points, 1 k-point for the optics, 22 empty bands, spin-polarised): 31 s on 16 vCPUs (AMD EPYC).", "Together these used 25 vCPU-minutes."]}}